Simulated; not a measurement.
{"material": "amorphous SiO₂/largely crystalline HfO₂ with an oxide layer of Ti, at 10.9×10¹⁴ cations/cm²", "family": "thinner and thicker dipole layers between amorphous silica and largely crystalline hafnia", "design": {"dopant": "Ti", "codopant": null, "share": 50, "cations": 12}, "added_cations_1e14_per_cm2": {"Ti": 10.88}, "method": "Learned potentials made this structure. NEP89 quenched the two films, and PET-MAD relaxed them, and then, with every mass set to 25 u, melted the middle of the stack at 5000 K, held it at 3200 K for 4.5 ps, cooled it to 1400 K in 9 ps and then to 100 K, and relaxed it. r²SCAN at 500 eV (PAW, Γ point, dipole correction) then relaxed it for up to 12 steps, towards 0.12 eV/Å. Atoms tagged 0 stayed where the potentials put them, and those tagged 2 moved as one body. The undoped stacks' and crystalline oxides' values were calculated beforehand in the DFT code, with the same PAW files. A threshold shift is the vacuum step of a blank, which is the same stack with a layer of HfO₂, less this stack's. The blank's layer has as many cations as this one. What HSE06 adds to the blank is taken from a blank with eight. No cell was tested for whether bonds still join the silica to the hafnia.", "check_against_measurements": "At this dose the method failed its check. With La, Al and Y, mean shifts from the blank were 0.37 V off, where predicting no shift gives 0.29, though the three came out in the measured order. From the stack with no layer, which wasn't the check's zero, they were 0.20 V off. The measured values were interpolated or scaled from other doses, and the other elements and quantities are unchecked at this one. Measured with Ti alone, in other stacks: about +0.25 V for 1 nm of its oxide (Maeng et al., Applied Physics Letters 96, 082905, 2010).", "limits": "There is no silicon channel, gate metal or fixed charge, and the layer was put at the interface by hand. The potentials have no explicit long-range electrostatics. PET-MAD's energies favour large dipoles more than r²SCAN's do, so it probably exaggerates differences between layers. The slab's free faces can set its gap. The melt's height is fixed by an assumed volume for each oxide, which the added thickness mostly repeats.", "note": "This is one small glass. Its step scatters from glass to glass by 0.6 to 1.2 V, depending on the layer, so only the mean of many is a prediction. A state's shares are as the DFT code divides it among the atoms, and another division would give other shares.", "zero_of_the_shifts": "The blank only adds HfO₂ to HfO₂, which should shift nothing, yet its vacuum step lies 0.41 ± 0.05 V from that of the stack with no layer, for an unknown cause. So the zero of these shifts is unsure by about that much, and those from the blank were mostly more negative than the measured ones. This layer's mean shift is negative from the blank and positive from the stack with no layer, so the calculation doesn't show which way it moves a threshold.", "threshold_shift_of_all_cells_V": {"mean": -0.198, "standard_error": 0.073, "cells": 126, "mean_from_the_stack_with_no_layer": 0.211}, "r2SCAN": {"vacuum_step_hafnia_less_silica_eV": -1.291, "slab_gap_eV": 3.083, "highest_filled_state_shares": {"Si": 0.0, "O": 0.95, "Hf": 0.05, "Ti": 0.0}, "lowest_empty_state_shares": {"Si": 0.0, "O": 0.17, "Hf": 0.01, "Ti": 0.81}, "threshold_shift_V": 0.028, "largest_force_left_eV_per_angstrom": 0.073, "dopants": {"Ti": {"effective_coordination_number": 4.36, "oxygen_bond_angstrom": 1.862, "share_of_its_oxygens_on_Si": 0.3, "share_of_its_oxygens_on_Hf": 0.52}}, "Si_O_Si_bridges": 41, "oxygens_on_one_Si": 14, "O_O_bonds": 0}, "structure_from_the_learned_potentials": {"cell_angstrom": [10.5, 10.5, 30.0], "elements": "Si Si O O Si O Si O Si Si O O O O O O Si O O Si O O Si O O O O O Si O O O O Si O O Si Si O O Si O Si Si O O Si Si O O O O O O Si O O O O O O O Si O O Si O Si Si O O Si O O O Hf Hf O Hf Hf O Hf Hf O O O O O O Hf O O O O O O O O O Hf Hf O O O Hf Hf O O O Hf O O O O Hf O Hf O O Hf Hf O Hf Hf Hf Hf O O O O O Hf O Hf O O O O O Hf O O O Hf Ti Ti Ti O O O O O O O O Ti O O O Ti O Ti Ti O O O O Ti O O Ti O O Ti O Ti O Ti O O", "tags": "101011110001111000100001101100000001100111100011101010011100011000010001112212221112122122111221222121121112122221211122121121211122221121211122111111111111111111111111111111111111", "positions_angstrom": [[4.636, 1.758, 14.112], [3.743, 7.962, 6.144], [1.083, 5.43, 11.587], [6.683, 7.696, 8.039], [10.195, 5.084, 10.858], [1.308, 7.926, 9.435], [6.371, 8.347, 11.212], [2.716, 5.628, 9.188], [7.82, 4.75, 7.197], [2.595, 2.684, 7.474], [5.491, 1.182, 6.31], [2.643, 9.751, 11.97], [3.478, 5.225, 12.616], [4.56, 0.333, 13.374], [8.793, 0.702, 12.275], [7.615, 5.301, 8.716], [2.109, 6.927, 8.454], [10.08, 1.79, 8.31], [6.267, 6.914, 10.428], [6.416, 6.373, 8.924], [4.412, 10.348, 8.272], [3.906, 3.559, 7.793], [4.159, 0.345, 6.736], [4.391, 2.834, 12.924], [5.698, 7.137, 15.934], [9.396, 4.462, 7.034], [6.108, 4.507, 12.097], [4.605, 0.625, 10.749], [6.806, 7.455, 6.427], [1.114, 6.364, 7.322], [6.284, 1.548, 8.807], [2.072, 2.208, 8.91], [2.573, 7.153, 5.292], [4.028, 4.717, 8.914], [5.128, 5.672, 8.261], [0.009, 3.684, 10.05], [10.176, 7.951, 9.529], [6.64, 1.864, 7.241], [7.368, 5.939, 6.172], [6.944, 5.011, 17.041], [10.035, 10.426, 11.534], [1.203, 4.775, 14.092], [5.956, 5.498, 15.839], [9.496, 8.738, 6.499], [3.752, 9.564, 5.844], [1.523, 3.654, 6.8], [4.197, 10.141, 11.974], [0.536, 2.207, 9.544], [4.322, 4.038, 10.371], [0.493, 5.216, 5.104], [8.994, 4.88, 11.951], [6.892, 3.44, 6.964], [0.196, 9.805, 12.899], [9.544, 8.254, 8.06], [1.056, 6.641, 5.73], [9.788, 6.435, 10.01], [9.732, 9.158, 10.535], [0.386, 1.066, 10.705], [3.296, 7.754, 7.708], [2.926, 1.389, 6.583], [8.011, 1.134, 6.844], [3.574, 6.773, 17.732], [4.523, 4.153, 11.987], [10.473, 7.84, 5.547], [5.292, 7.533, 5.812], [9.605, 1.288, 6.816], [10.063, 10.273, 6.434], [5.504, 0.241, 9.452], [0.107, 3.94, 6.096], [7.954, 8.522, 5.957], [10.096, 2.412, 5.708], [1.932, 5.658, 12.935], [0.495, 5.738, 21.344], [8.112, 8.119, 20.199], [1.906, 4.027, 23.079], [8.625, 0.525, 24.461], [4.527, 4.116, 20.672], [4.624, 7.531, 22.885], [3.379, 0.528, 24.47], [6.04, 2.277, 23.36], [8.005, 2.942, 13.825], [1.912, 2.471, 19.289], [2.049, 5.833, 18.552], [9.876, 4.03, 22.875], [3.372, 4.018, 18.578], [9.875, 0.528, 22.878], [4.675, 2.281, 24.837], [8.632, 2.362, 20.953], [4.624, 0.531, 22.883], [0.792, 5.778, 23.36], [3.326, 5.827, 20.44], [8.825, 7.589, 15.241], [0.853, 4.25, 19.275], [9.874, 7.529, 22.876], [1.905, 7.53, 23.08], [5.755, 9.253, 21.221], [9.923, 2.28, 24.835], [7.483, 9.278, 24.884], [7.482, 5.773, 24.89], [6.69, 0.331, 16.249], [6.04, 9.278, 23.362], [5.724, 7.486, 19.14], [7.371, 8.037, 12.476], [2.232, 2.278, 24.896], [7.223, 5.818, 19.354], [10.015, 0.679, 20.598], [5.852, 5.822, 21.211], [2.233, 9.278, 24.895], [2.049, 0.478, 19.97], [3.377, 7.528, 24.472], [7.154, 0.527, 23.069], [4.625, 4.035, 22.885], [1.904, 0.528, 23.082], [0.288, 9.285, 21.187], [0.792, 2.277, 23.364], [2.807, 9.332, 17.756], [7.041, 2.142, 19.726], [7.282, 2.001, 17.548], [9.924, 9.274, 24.835], [8.628, 7.524, 24.462], [9.878, 4.031, 20.705], [7.481, 2.275, 24.884], [4.131, 0.453, 20.788], [4.493, 7.419, 20.819], [0.791, 9.277, 23.364], [9.95, 7.381, 20.762], [7.155, 4.028, 23.07], [10.47, 9.823, 18.583], [0.663, 2.354, 21.231], [8.121, 0.258, 19.826], [7.151, 7.526, 23.077], [3.377, 4.027, 24.471], [9.923, 5.775, 24.832], [8.628, 4.025, 24.46], [8.741, 0.518, 15.692], [4.682, 4.504, 15.867], [4.674, 5.778, 24.847], [6.72, 9.349, 17.76], [2.231, 5.778, 24.891], [4.791, 8.274, 17.388], [1.803, 3.848, 16.502], [5.537, 0.594, 19.416], [4.676, 9.28, 24.841], [6.037, 5.775, 23.368], [7.272, 7.817, 14.36], [8.29, 3.564, 17.18], [9.027, 1.418, 13.974], [6.066, 4.041, 19.399], [5.984, 1.747, 15.0], [0.804, 6.444, 17.023], [4.719, 10.115, 16.377], [3.462, 1.903, 15.266], [1.87, 7.215, 13.35], [5.789, 2.327, 21.295], [6.866, 5.636, 14.431], [10.065, 0.751, 17.254], [1.121, 7.45, 19.487], [9.798, 2.64, 16.677], [8.585, 5.66, 20.778], [1.651, 9.272, 19.216], [3.06, 1.692, 17.708], [1.766, 9.028, 13.37], [3.467, 3.315, 16.751], [0.071, 2.265, 14.176], [10.468, 1.741, 18.879], [1.028, 0.61, 16.434], [6.813, 9.42, 14.812], [2.922, 0.202, 16.34], [4.954, 8.708, 11.905], [3.322, 8.999, 20.428], [9.594, 6.537, 16.608], [9.367, 4.816, 15.846], [6.519, 9.568, 10.072], [6.928, 9.354, 19.645], [8.53, 3.926, 18.913], [0.359, 3.729, 15.318], [3.362, 2.432, 20.723], [7.603, 4.508, 13.053], [2.448, 9.65, 14.895], [8.74, 6.595, 18.174]]}, "structure_after_r2SCAN": {"cell_angstrom": [10.5, 10.5, 30.0], "elements": "Si Si O O Si O Si O Si Si O O O O O O Si O O Si O O Si O O O O O Si O O O O Si O O Si Si O O Si O Si Si O O Si Si O O O O O O Si O O O O O O O Si O O Si O Si Si O O Si O O O Hf Hf O Hf Hf O Hf Hf O O O O O O Hf O O O O O O O O O Hf Hf O O O Hf Hf O O O Hf O O O O Hf O Hf O O Hf Hf O Hf Hf Hf Hf O O O O O Hf O Hf O O O O O Hf O O O Hf Ti Ti Ti O O O O O O O O Ti O O O Ti O Ti Ti O O O O Ti O O Ti O O Ti O Ti O Ti O O", "tags": "101011110001111000100001101100000001100111100011101010011100011000010001112212221112122122111221222121121112122221211122121121211122221121211122111111111111111111111111111111111111", "positions_angstrom": [[4.659, 1.93, 13.938], [3.743, 7.962, 6.144], [1.229, 5.51, 11.439], [6.683, 7.696, 8.039], [10.303, 5.145, 10.8], [1.328, 7.951, 9.424], [6.343, 8.398, 11.128], [2.714, 5.622, 9.174], [7.82, 4.75, 7.197], [2.595, 2.684, 7.474], [5.491, 1.182, 6.31], [2.636, 9.887, 11.907], [3.671, 5.466, 12.447], [4.585, 0.466, 13.293], [8.776, 0.85, 12.147], [7.615, 5.301, 8.716], [2.109, 6.927, 8.454], [10.08, 1.79, 8.31], [6.195, 6.935, 10.414], [6.416, 6.373, 8.924], [4.412, 10.348, 8.272], [3.906, 3.559, 7.793], [4.159, 0.345, 6.736], [4.358, 2.975, 12.764], [5.783, 7.42, 15.608], [9.396, 4.462, 7.034], [6.24, 4.531, 11.999], [4.626, 0.689, 10.71], [6.806, 7.455, 6.427], [1.114, 6.364, 7.322], [6.284, 1.548, 8.807], [2.072, 2.208, 8.91], [2.573, 7.153, 5.292], [4.028, 4.717, 8.914], [5.128, 5.672, 8.261], [0.041, 3.736, 9.995], [10.198, 7.993, 9.52], [6.64, 1.864, 7.241], [7.368, 5.939, 6.172], [7.007, 5.331, 16.781], [10.02, 10.515, 11.479], [1.443, 4.931, 13.928], [6.012, 5.772, 15.572], [9.496, 8.738, 6.499], [3.752, 9.564, 5.844], [1.523, 3.654, 6.8], [4.202, 10.225, 11.931], [0.545, 2.245, 9.522], [4.394, 4.039, 10.319], [0.493, 5.216, 5.104], [9.175, 4.952, 11.961], [6.892, 3.44, 6.964], [0.16, 9.981, 12.891], [9.544, 8.254, 8.06], [1.056, 6.641, 5.73], [9.805, 6.48, 9.99], [9.764, 9.214, 10.516], [0.419, 1.126, 10.688], [3.296, 7.754, 7.708], [2.926, 1.389, 6.583], [8.011, 1.134, 6.844], [3.662, 7.045, 17.373], [4.638, 4.284, 11.89], [10.473, 7.84, 5.547], [5.292, 7.533, 5.812], [9.605, 1.288, 6.816], [10.063, 10.273, 6.434], [5.498, 0.263, 9.425], [0.107, 3.94, 6.096], [7.954, 8.522, 5.957], [10.096, 2.412, 5.708], [2.103, 5.823, 12.752], [0.586, 6.058, 20.982], [8.199, 8.412, 19.852], [1.992, 4.35, 22.721], [8.711, 0.849, 24.103], [4.615, 4.438, 20.322], [4.71, 7.855, 22.527], [3.465, 0.852, 24.112], [6.126, 2.601, 23.002], [8.121, 3.116, 13.83], [1.987, 2.79, 18.966], [2.135, 6.148, 18.234], [9.962, 4.354, 22.516], [3.477, 4.33, 18.269], [9.961, 0.852, 22.52], [4.761, 2.605, 24.479], [8.712, 2.676, 20.606], [4.71, 0.855, 22.524], [0.878, 6.102, 23.002], [3.421, 6.156, 20.095], [8.943, 7.859, 14.943], [0.948, 4.572, 18.947], [9.96, 7.853, 22.517], [1.991, 7.853, 22.722], [5.861, 9.57, 20.867], [10.009, 2.604, 24.476], [7.569, 9.602, 24.526], [7.568, 6.097, 24.531], [6.776, 0.598, 15.985], [6.126, 9.602, 23.004], [5.798, 7.781, 18.792], [7.445, 8.16, 12.297], [2.318, 2.602, 24.538], [7.311, 6.137, 18.998], [10.095, 0.994, 20.267], [5.94, 6.148, 20.861], [2.319, 9.602, 24.537], [2.135, 0.809, 19.664], [3.463, 7.852, 24.114], [7.24, 0.851, 22.711], [4.711, 4.359, 22.527], [1.99, 0.852, 22.724], [0.395, 9.594, 20.841], [0.878, 2.601, 23.006], [2.929, 9.621, 17.534], [7.13, 2.44, 19.379], [7.357, 2.293, 17.232], [10.01, 9.598, 24.477], [8.714, 7.848, 24.103], [9.959, 4.35, 20.358], [7.567, 2.599, 24.525], [4.235, 0.812, 20.441], [4.584, 7.74, 20.482], [0.877, 9.601, 23.005], [10.036, 7.689, 20.412], [7.241, 4.352, 22.712], [10.569, 10.133, 18.306], [0.745, 2.678, 20.875], [8.225, 0.565, 19.464], [7.237, 7.849, 22.719], [3.463, 4.351, 24.113], [10.009, 6.099, 24.474], [8.714, 4.349, 24.101], [8.848, 0.701, 15.484], [4.741, 4.779, 15.58], [4.76, 6.102, 24.488], [6.813, 9.609, 17.44], [2.317, 6.102, 24.533], [4.862, 8.548, 17.065], [1.829, 3.996, 16.336], [5.627, 0.898, 19.049], [4.762, 9.604, 24.483], [6.123, 6.099, 23.01], [7.342, 8.07, 14.161], [8.368, 3.85, 16.834], [9.172, 1.593, 13.806], [6.177, 4.343, 19.086], [6.01, 2.018, 14.794], [0.928, 6.719, 16.668], [4.809, 10.384, 16.085], [3.465, 2.122, 15.048], [1.952, 7.371, 13.16], [5.849, 2.603, 20.933], [6.961, 5.855, 14.208], [10.166, 0.998, 16.997], [1.209, 7.759, 19.137], [9.826, 2.867, 16.332], [8.675, 5.97, 20.418], [1.764, 9.586, 18.981], [3.235, 1.962, 17.481], [1.752, 9.168, 13.295], [3.547, 3.571, 16.487], [0.218, 2.464, 13.88], [10.552, 2.063, 18.551], [1.144, 0.922, 16.176], [6.921, 9.709, 14.527], [3.009, 0.464, 16.123], [4.959, 8.788, 11.88], [3.399, 9.325, 20.172], [9.713, 6.801, 16.285], [9.478, 5.075, 15.53], [6.511, 9.587, 9.992], [7.025, 9.658, 19.308], [8.641, 4.231, 18.548], [0.457, 3.915, 15.057], [3.437, 2.771, 20.399], [7.723, 4.633, 12.973], [2.506, 9.766, 14.78], [8.857, 6.903, 17.843]]}, "run_times": ["melt and quench of 2 cells with the learned potential PET-MAD, 64 runs (180 atoms): 2,387 to 5,662 s each on 4 vCPUs (AMD EPYC, Intel Xeon).", "r²SCAN relaxation, 128 runs (180 atoms): 97 to 650 s each on 16 vCPUs (AMD EPYC, Intel Xeon).", "HSE06 single point, 4 runs (180 atoms): 464 to 600 s each on 16 vCPUs (AMD EPYC)."]}